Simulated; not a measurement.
{"formula": "BeZnSi2P4", "space_group": "I-4", "property": "self-trapping of a carrier as a small polaron", "of": {"carrier": "electron"}, "method": {"name": "r²SCAN supercell at one k-point, searched from several distortions in PBEsol, with the carrier's self-interaction avoided by taking its energy from an orbital of the distorted, neutral cell and its forces from a run with a twentieth of it", "program": "VASP 6.6.1, with our DFT code for the permittivities", "known_error": "In 34 cases in oxides and halides, of which only three were free holes, it agreed with measurement on whether a carrier traps itself."}, "notes": ["A starting distortion around a single atom was calculated for Si and Zn, and for no other element.", "Only a few of the crystal's bonds and sites were distorted, so a trap elsewhere isn't ruled out.", "The remaining notes are on the crystal's structure and ground state.", "The gap in r²SCAN is typically 20 to 30% too narrow, by our tests."], "structure": {"cell": {"a": 5.242, "c": 10.356}, "sites": [["Be", "2a", 0, 0, 0], ["Zn", "2c", 0, 0.5, 0.25], ["Si", "2b", 0, 0, 0.5], ["Si", "2d", 0, 0.5, 0.75], ["P", "8g", 0.2372, 0.2519, 0.8803]], "relaxed_in": "r²SCAN", "starting_structure": "a calculated one from the Open Quantum Materials Database"}, "values": {"trapping_energy_eV": 0.0}, "ground_state": {"method": "r²SCAN", "program": "our DFT code", "energy_above_hull_meV_per_atom": 10, "magnetic_order": "none"}, "notes_on_the_results": {"notes": ["The supercell has 48 atoms, and its images lie 9.8 Å apart. In that cell, at one mean-value k-point, away from Γ, VASP relaxed four starting distortions with PBEsol, in which none bound the electron, and then the likeliest of them with r²SCAN. In r²SCAN, at that k-point, the undistorted cell's lowest empty orbital is 36% on P, 31% on Si, 17% on Zn and 17% on Be, counting only what lies within spheres about the atoms, which would miss much of it if it is s-like.", "No self-trapped electron was found. From the likeliest starting structure it spread too far to count as localised in both functionals, even when the forces that it exerts on the atoms were artificially increased. So the trapping energy is given as 0. A large polaron, wider than the cell, isn't ruled out."]}, "run_times": {"this_property": ["Our DFT code, r²SCAN single point (8 atoms, 75 k-points): 6 s on 4 vCPUs (AMD EPYC).", "Our DFT code, r²SCAN DFPT Γ-point phonons, permittivity and Born charges with their ground state (8 atoms, 5×5×5 k-mesh, further k-points of its own for the field's response): 15 s on 16 vCPUs (AMD EPYC)."]}}